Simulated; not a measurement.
{"formula": "Cd2SnSiP4", "space_group": "I-4", "property": "point defect", "of": {"defect": "Sn on Si's site"}, "method": {"name": "HSE06 supercell at one k-point, with the atoms held where r²SCAN left them after a search in PBEsol, and corrected for its size", "program": "VASP 6.6.1, with our DFT code for the band gap and the permittivities, and pydefect 0.10.1 for the correction", "known_error": "This sort of defect wasn't checked systematically, but donors' levels deeper than 0.1 eV were 0.3 eV from measured ones on average, and anion vacancies' 0.5 eV."}, "notes": ["Charges from +2 to −2 were calculated, in a supercell of 48 atoms whose images lie 10.7 Å apart. There, at one mean-value k-point, away from Γ, VASP relaxed 18 defect structures with PBEsol, and then, with r²SCAN, the best at each charge that the defect held. A relaxation stops, often at its first step in the second functional, once it is predicted to gain under 4 meV more in the first or 8 meV in the second, and that gain is counted. One that runs out of steps may have up to 50 meV left. The size correction (after Kumagai and Oba) uses a static permittivity of 12.7 to 13.0 by axis.", "VASP then ran HSE06 on three of the defect's structures and on the perfect cell, with the atoms held. Those are the states that were stable in r²SCAN or might become so, and the hybrid hasn't tested any other charge. The valence-band top is the perfect cell's highest level, moved by r²SCAN's step from its k-point to the true top, and the gap of 2.0 eV is HSE06's by our DFT code. These values leave out spin–orbit coupling, which hardly changes the ground state's gap.", "An electron that might trap itself beside it wasn't sought. Only the nearest neighbours are listed, so longer bonds may be left out.", "The remaining notes are on the crystal's structure and ground state.", "The gap in r²SCAN is typically 20 to 30% too narrow, by our tests."], "structure": {"cell": {"a": 5.81, "c": 11.054}, "sites": [["Cd", "2a", 0, 0, 0], ["Cd", "2c", 0, 0.5, 0.25], ["Sn", "2b", 0, 0, 0.5], ["Si", "2d", 0, 0.5, 0.75], ["P", "8g", 0.2231, 0.2709, 0.6338]], "relaxed_in": "r²SCAN", "starting_structure": "a calculated one, made by putting other elements into a structure from the Materials Project or the Crystallography Open Database and relaxing it with the learned potential PET-OMat"}, "values": {"host_band_gap_eV": 1.95, "stable_charges": [0], "transition_levels": []}, "ground_state": {"method": "r²SCAN", "program": "our DFT code", "energy_above_hull_meV_per_atom": 4, "magnetic_order": "none"}, "notes_on_the_results": {"notes": ["The defect is neutral at every Fermi level, with no level found in the gap. No positive state was found to be stable in the gap (though the crossing (+1/0) lies only 0.10 eV inside the valence band). No negative state was found to be stable in the gap (though the crossing (0/−2) lies only 0.34 eV inside the conduction band).", "Counting from the valence-band top, the study from r²SCAN's energies, in the same gap, has no level in the gap.", "At a charge of 0, it has 4 P at 2.49 Å, where Si had 4 P at 2.26 Å."]}, "run_times": {"this_property": ["Our DFT code, r²SCAN single point (8 atoms, 4×4×4 k-mesh): 9 s on 4 vCPUs (AMD EPYC).", "Our DFT code, HSE06 single point with band energies (8 atoms, 4×4×4 k-mesh, bands at 2 k-points): 47 s on 16 vCPUs (AMD EPYC).", "Our DFT code, r²SCAN single point with band energies (8 atoms, 5×5×5 k-mesh, bands at 4 k-points): 9 s on 4 vCPUs (AMD EPYC).", "Our DFT code, r²SCAN DFPT Γ-point phonons, permittivity and Born charges with their ground state (8 atoms, 75 k-points, 7×7×7 k-mesh for the density and further k-points of its own for the field's response): 45 s on 16 vCPUs (AMD EPYC).", "pydefect, finite-size charge corrections, 19 runs: 2 to 4 s each on 4 vCPUs (AMD EPYC), summing to 55 s.", "Its runs, timed or not, include those on the perfect crystal, and the semilocal search for the defect's structures."]}}